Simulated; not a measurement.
{"formula": "Nb2Ru5SnB2", "space_group": "P4/mbm", "property": "relaxed structure and formation energy", "method": {"name": "r²SCAN", "program": "dft", "known_error": "On alloys and other crystals with few anions or none in our tests, it missed measured formation enthalpies by 0.05 eV per atom and volumes by 1.5% on average. Its competing phases and elements may have used any of our builds. Put on one zero, their energies agreed within 0.13 meV per atom in nine of ten, but about one magnetic run in fifty ended in another state."}, "notes": ["A learned potential took the relaxation's first steps, and DFT finished it. No distortion of lower symmetry was looked for, except any that an order of spins or orbitals brings, so the crystal may be unstable against one.", "The values with spin–orbit coupling rest on a further run, with no atom moved. All the others leave it out.", "The hull is built from a list of measured and predicted phases of these elements, in the same method. Most of those were relaxed by a learned potential and then loosely by DFT, which in a few left the potential's cell as it was.", "In our tests the cohesive energies of 22 transition metals missed by 0.4 eV per atom on average, and a compound carries its elements' errors in proportion.", "The states at the Fermi level are averaged over about 0.1 eV.", "A label such as Ru1 counts that element's sites, in the structure's order.", "Our list of phases has no other structure of this formula, so none was compared.", "r²SCAN puts grey tin, the reference for Sn, about 0.1 eV per atom too far below white tin, the metal (against the real difference in Mehl et al., arXiv:2010.07168). So a metal's formation energy can be about 0.1 eV too high for each Sn atom, as our fit to measured intermetallics also finds, with a wide scatter. That changes its energy above the hull only where elemental Sn is a competing phase."], "structure": {"cell": {"a": 9.43, "c": 3.008}, "sites": [["Nb", "4g", 0.1765, 0.6765, 0], ["Ru", "2c", 0, 0.5, 0.5], ["Ru", "8j", 0.0707, 0.2216, 0.5], ["Sn", "2a", 0, 0, 0], ["B", "4g", 0.3783, 0.8783, 0]], "relaxed_in": "r²SCAN", "before_relaxation": {"source": "a calculated one from the Alexandria database", "space_group": "P4/mbm", "cell": {"a": 9.525, "c": 3.018}, "sites": [["Nb", "4g", 0.1766, 0.6766, 0], ["Ru", "2c", 0, 0.5, 0.5], ["Ru", "8j", 0.0702, 0.2219, 0.5], ["Sn", "2a", 0, 0, 0], ["B", "4g", 0.3784, 0.8784, 0]]}}, "values": {"formation_energy_eV_per_atom": -0.468, "energy_above_hull_meV_per_atom": 0, "cohesive_energy_eV_per_atom": 6.47, "band_gap_eV": 0.0, "states_at_fermi_level_per_eV_per_atom": 0.32, "unenhanced_sommerfeld_coefficient_mJ_per_K2_per_mol_of_atoms": 0.75, "density_g_per_cm3": 10.32, "volume_Å3_per_atom": 13.37, "magnetic_order": "none", "formation_energy_with_spin_orbit_eV_per_atom": -0.467, "band_gap_with_spin_orbit_eV": 0.0, "states_at_fermi_level_with_spin_orbit_per_eV_per_atom": 0.32, "dimensions_of_bonding": 3, "is_polar": false, "nearest_neighbours_Å": {"Ru–B": 2.16, "Ru–Sn": 2.66, "Nb–B": 2.69}, "neighbours": {"Nb": "3 B (1 at 2.69 and 2 at 2.86 Å), 10 Ru (2 at 2.79, 4 at 2.85 and 4 at 2.94 Å) and 2 Nb at 3.01 Å", "Ru1": "4 B at 2.21 Å, 6 Ru (4 at 2.71 and 2 at 3.01 Å) and 4 Nb at 2.79 Å", "Ru2": "2 B at 2.16 Å (88° apart), 2 Sn at 2.66 Å, 6 Ru at 2.71 to 3.10 Å and 4 Nb (2 at 2.85 and 2 at 2.94 Å)", "Sn": "8 Ru at 2.66 Å and 2 Sn at 3.01 Å", "B": "6 Ru (4 at 2.16 and 2 at 2.21 Å) and 3 Nb (1 at 2.69 and 2 at 2.86 Å)"}, "shortest_distances_of_other_pairs_Å": {"Nb–Sn": 3.48}, "lowest_mixture_of_other_formulas": [{"formula": "Nb3Ru5B2", "space_group": "P4/mbm", "share_of_atoms": 0.667, "formation_energy_eV_per_atom": -0.517, "structure_is_from": "the Materials Project"}, {"formula": "Ru2Sn3", "space_group": "P-4c2", "share_of_atoms": 0.167, "formation_energy_eV_per_atom": -0.151, "structure_is_from": "the Materials Project"}, {"formula": "RuB", "space_group": "P-6m2", "share_of_atoms": 0.133, "formation_energy_eV_per_atom": -0.356, "structure_is_by_analogy": true}, {"formula": "Ru", "share_of_atoms": 0.033}], "energy_above_that_mixture_meV_per_atom": -51}, "notes_on_the_results": {"notes": ["The formation energy is relative to bcc Nb, hcp Ru, grey Sn and α-rhombohedral B.", "The relaxed crystal is itself among the listed phases, one from our own calculations.", "No lower state came from starting with parallel or opposed spins. The first, coarse run had moments, which died in the relaxation."]}, "run_times": {"relaxation_and_ground_state": ["The learned potential PET-MAD, first guess at the structure, which DFT may not use (20 atoms): 9 s on 4 vCPUs (AMD EPYC).", "r²SCAN single point, 6 runs (20 atoms): from 13 s (126 k-points, light settings) to 39 s (126 k-points, spin-polarised, light settings) on 4 vCPUs (AMD EPYC), summing to 2.4 min.", "r²SCAN single point, 6 runs: from 9 s (20 atoms, 324 k-points) to 28 s (40 atoms, 72 k-points, spin-polarised, light settings) on 16 vCPUs (AMD EPYC), summing to 97 s.", "r²SCAN relaxation, 3 runs (20 atoms): from 18 s (324 k-points, 3 steps) to 30 s (144 k-points, spin-polarised, 4 steps) on 16 vCPUs (AMD EPYC), summing to 72 s.", "r²SCAN single point with band energies (20 atoms, 162 k-points, bands at 114 k-points): 12 s on 16 vCPUs (AMD EPYC).", "r²SCAN single point with density of states (20 atoms, 90 k-points, 720-point k-mesh for the density of states): 19 s on 16 vCPUs (AMD EPYC).", "r²SCAN+SOC single point with density of states (20 atoms, 90 k-points, 720-point k-mesh for the density of states): 38 s on 16 vCPUs (AMD EPYC).", "Together these used 74 vCPU-minutes."]}}